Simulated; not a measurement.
{"formula": "Ho2MgSe4", "space_group": "Fd-3m", "property": "dielectric response", "method": {"name": "r²SCAN perturbation theory for the field, and r²SCAN+rVV10 finite displacements for the vibrations, at 0 K", "program": "our DFT code", "known_error": "In our tests against measurements, in r²SCAN, electronic permittivities of main-group and closed-shell compounds were typically 4% too high (65 crystals), and static ones under 20 were 4% off (85, mostly measured at room temperature), but no tested crystal had 4f in the core without being an oxide."}, "notes": ["The indices and the reflectance, at normal incidence, hold well below the gap and above the vibrations, and the polarisability is by Clausius and Mossotti's relation.", "Tensors have x along a and y in the plane of a and b, and a Born tensor is that of the atom at its site's listed position, with a row for each direction of the field.", "The listed frequencies are harmonic, at Γ and transverse, with each degenerate set given once. Stability away from Γ wasn't calculated.", "The remaining notes are on the crystal's structure and ground state.", "Ho is calculated as trivalent, with its 4f electrons held in the core, so their moment and levels are left out. Its PAW file is pslibrary's, regenerated with an added f projector that was set by agreement with VASP.", "The gap in r²SCAN+rVV10 is typically 20 to 30% too narrow, by our tests."], "caution": "The crystal's structure or ground state is in some doubt; see the notes after the results.", "structure": {"origin_choice": 2, "cell": {"a": 11.526}, "sites": [["Ho", "16c", 0, 0, 0], ["Mg", "8b", 0.375, 0.375, 0.375], ["Se", "32e", 0.2455, 0.2455, 0.2455]], "relaxed_in": "r²SCAN+rVV10", "starting_structure": "a calculated one from the Materials Project"}, "values": {"static_permittivity": 12.5, "electronic_permittivity": 5.67, "ionic_permittivity": 6.87, "refractive_index": 2.38, "principal_refractive_indices": [2.38, 2.38, 2.38], "birefringence": 0.0, "reflectance_below_the_gap": 0.167, "electronic_polarisability_Å3_per_formula_unit": 27.8, "static_permittivity_tensor": [[12.5, 0, 0], [0, 12.5, 0], [0, 0, 12.5]], "electronic_permittivity_tensor": [[5.67, 0, 0], [0, 5.67, 0], [0, 0, 5.67]], "born_charges_e": [{"site": "Ho", "mean": 3.58, "tensor": [[3.58, 0.65, 0.65], [0.65, 3.58, 0.65], [0.65, 0.65, 3.58]]}, {"site": "Mg", "mean": 2.45}, {"site": "Se", "mean": -2.4, "tensor": [[-2.4, -0.08, -0.08], [-0.08, -2.4, -0.08], [-0.08, -0.08, -2.4]]}], "infrared_active_frequencies_cm-1": [76, 130, 183, 251], "permittivity_that_each_adds": [0.09, 5.2, 0.26, 1.32], "other_optical_frequencies_cm-1": [42, 73, 124, 126, 131, 139, 147, 155, 161, 205, 206, 261], "highest_polar_longitudinal_frequency_cm-1": 288}, "ground_state": {"method": "r²SCAN+rVV10", "program": "our DFT code", "energy_above_hull_meV_per_atom": 6, "magnetic_order_without_4f_moments": "none"}, "notes_on_the_results": {"notes": ["Of the 6.87 that the ions add to the mean permittivity, 5.20 comes from the vibration at 130 cm⁻¹ (kinetic energy 54% Se and 46% Ho) and 1.32 from that at 251 cm⁻¹ (82% Mg and 17% Se). The polar vibrations' mean frequency, weighted by what each adds and taken over inverse squares, is 142 cm⁻¹.", "The lowest optical vibration's kinetic energy is 67% Ho and 33% Se, and the highest one's 78% Mg and 22% Se.", "The structure's symmetry forbids piezoelectricity.", "The remaining notes are on the crystal's structure and ground state.", "Learned potentials relaxed some other structures of this formula and put them higher, and DFT didn't calculate them, so one may still be lower."]}, "run_times": {"this_property": ["Our DFT code, r²SCAN+rVV10 finite-difference Γ-point phonons with their ground state (14 atoms, 4×4×4 k-mesh): 2.1 min on 16 vCPUs (AMD EPYC).", "Our DFT code, r²SCAN DFPT permittivity and Born charges with their ground state (14 atoms, 4×4×4 k-mesh, 6×6×6 k-mesh for the field's response in a reduced basis): 3.5 min on 16 vCPUs (AMD EPYC).", "Together these used 90 vCPU-minutes."]}}